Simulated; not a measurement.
{"formula": "La3Ir2PdSn3", "space_group": "P-62m", "property": "Mössbauer parameters", "of": {"nucleus": "193Ir"}, "method": {"name": "r²SCAN", "program": "dft", "known_error": "These runs use's own PAW data, which differ from the ground state's."}, "notes": ["Spin–orbit coupling is left out, which can move the gradients at and beside Ir and Sn. In our tests it moved some heavy elements' by next to nothing, and Bi's in Bi₂Se₃ by over half."], "values": {"sites": {"Ir": {"isomer_shift_mm_per_s": 0.89, "quadrupole_splitting_mm_per_s": 6.48, "Vzz_1e21_V_per_m2": 42.0, "asymmetry": 0, "Vzz_axis": "along c"}}}, "structure": {"cell": {"a": 7.569, "c": 4.23}, "sites": [["La", "3f", 0.4194, 0, 0], ["Ir", "2d", "1/3", "2/3", 0.5], ["Pd", "1a", 0, 0, 0], ["Sn", "3g", 0.7493, 0, 0.5]], "relaxed_in": "r²SCAN", "starting_structure": "a calculated one from the Open Quantum Materials Database"}, "ground_state": {"method": "r²SCAN", "program": "dft", "energy_above_hull_meV_per_atom": 25, "magnetic_order": "none"}, "notes_on_the_results": {"notes": ["The parameters are for atoms at rest. Velocities are for the γ ray of 73 keV. The splitting has the sign of eQVzz, for the ground level's tabulated quadrupole moment Q of +751 mb (Stone, IAEA, INDC(NDS)-0833, 2021).", "By Löwdin's projections in the DFT code, Ir's d orbitals hold 8.16 electrons, and dxy + dx²−y² − (dxz + dyz)/2 − dz² is −0.01, with z along the axis of Vzz. These counts move charge from anions to cations, so they compare only between sites with like neighbours, and to about 0.03 electron. A positive imbalance makes Vzz more positive, but uneven p orbitals, which aren't counted, often outweigh it.", "The isomer shift is against Ir metal, from the density at the nucleus by a straight line that is fitted to the measured shifts of 7 sites. So few sites make the known error itself unsure, and five of them are complex ions, which we calculated in salts of our own choice."]}, "run_times": {"this_property": ["r²SCAN single point with electric field gradients (9 atoms, 2,299 k-points): 2.2 min on 4 vCPUs (Intel Xeon).", "r²SCAN single point with electric field gradients on a coarser k-mesh as a check (9 atoms, 1,215 k-points): 2.1 min on 4 vCPUs (Intel Xeon).", "r²SCAN single point (9 atoms, 588 k-points): 46 s on 4 vCPUs (AMD EPYC).", "Together these used 20 vCPU-minutes."]}}